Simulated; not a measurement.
{"series": "Zr on Bi's site in different crystals", "what_changes": "the host, in order of its band gap", "about": "These values are gathered from the members' own records, and the series may have further members that aren't given here. A pair of members is compared in the methods that have both. The methods disagree on it if two put it in opposite orders, each by more than any stated margin, and it's otherwise too close to tell if one is within that margin. Signs are counted likewise. A percentage is null where the mean size is within the margin. Agreement between methods doesn't show that they're right.", "quantities": [{"quantity": "the donor level, at which it stops being positive, in eV below the conduction-band bottom", "methods_and_checks": ["Each member is one guest atom in a supercell at one k-point, corrected for the cell's size, and usually by a larger cell in r²SCAN, which in narrow gaps has four. With VASP its structures were searched for in PBEsol and relaxed in r²SCAN, with rVV10 where that is named. The hybrids HSE06 and DD-RSH-CAM, in our DFT code, start mainly from those and from each other's, and r²SCAN's levels are set against HSE06's band edges, so the three aren't independent. Spin–orbit coupling is left out. Where an element has several sites, members may be on different ones. A value that isn't settled is left out, and the members' own records have further doubts. On 104 measured levels r²SCAN was 14% of the gap off on average, which passed our mark. It missed on 3d metals on a site and in Ge. On 105 measured levels HSE06 was 13% of the gap off on average, which passed our mark. It missed on 3d metals on a site, on interstitials and in Ge. On 98 measured levels DD-RSH-CAM was 16% of the gap off on average, which passed our mark. It missed on 3d metals on a site, on interstitials, in Ge, on single acceptors, on interstitial hydrogen and on 3d metals. The tests of the method as it's run here weren't blind: the calculation, and our rules for which values count, were refined after results on those cases had been seen, though nothing was fitted to them. In earlier blind tests against measurement, all three passed our mark on hydrogen and missed it on single donors, and r²SCAN passed it on 3d metals and missed it on single acceptors. A level in the gap is never negative, so the tally of signs says nothing here."], "members": [{"member": "BiSbTe3 (P2/m)", "note": "A hydrogen-like model gives it in each method.", "r²SCAN+rVV10": 0.0, "HSE06": 0.0, "DD-RSH-CAM": 0.0}, {"member": "Bi2Se3 (R-3m)", "note": "A hydrogen-like model gives it in each method.", "r²SCAN+rVV10": 0.0, "HSE06": 0.0, "DD-RSH-CAM": 0.0}, {"member": "Bi2Te3 (R-3m)", "note": "A hydrogen-like model gives it in each method.", "r²SCAN+rVV10": 0.0, "HSE06": 0.0, "DD-RSH-CAM": 0.0}], "agreement": {"margin": 0.05, "all methods": {"on_each_member's_sign": {"agree": 0, "disagree": 0, "too_close_to_tell": 3}, "on_each_pair's_order": {"agree": 0, "disagree": 0, "too_close_to_tell": 3}}, "HSE06 against r²SCAN+rVV10": {"on_each_member's_sign": {"agree": 0, "disagree": 0, "too_close_to_tell": 3}, "on_each_pair's_order": {"agree": 0, "disagree": 0, "too_close_to_tell": 3}, "mean_difference": 0.0, "mean_absolute_difference_as_percent_of_the_mean_size": null, "mean_absolute_difference_in_changes_between_members_as_percent_of_their_mean_size": null}, "DD-RSH-CAM against r²SCAN+rVV10": {"on_each_member's_sign": {"agree": 0, "disagree": 0, "too_close_to_tell": 3}, "on_each_pair's_order": {"agree": 0, "disagree": 0, "too_close_to_tell": 3}, "mean_difference": 0.0, "mean_absolute_difference_as_percent_of_the_mean_size": null, "mean_absolute_difference_in_changes_between_members_as_percent_of_their_mean_size": null}}}, {"quantity": "formation energy from the elements at 0 K, with the Fermi level in mid-gap, in eV", "methods_and_checks": ["The guest comes from its element at 0 K, and any atom that it replaces returns to its own, so no compound limits their chemical potentials. The Fermi level is in the middle of HSE06's gap, and each method has its own lowest charge there. The elements have r²SCAN's structures and magnetic orders in each method, but for weak moments and moves worth under 0.05 eV, and any change that r²SCAN found in a larger supercell is added in each. Unless it's noted otherwise, the r²SCAN and rev-vdW-DF2 values are VASP's, shifted by our DFT code's difference from it on single points in r²SCAN. The HSE06 value comes from the same code and supercells as its levels, with no dispersion forces. The rev-vdW-DF2 value comes from single points in VASP on r²SCAN's structures and spins, at each charge within 0.5 eV of the lowest in r²SCAN. HSE06's and rev-vdW-DF2's formation energies haven't been checked against measurements."], "members": [{"member": "BiSbTe3 (P2/m)", "note": "HSE06's value rests on elemental Zr, and a hybrid is poorly suited to a metal with partly filled d bands.", "r²SCAN+rVV10": -1.95, "HSE06": -2.08, "rev-vdW-DF2": -1.55}, {"member": "Bi2Se3 (R-3m)", "note": "HSE06's value rests on elemental Zr, and a hybrid is poorly suited to a metal with partly filled d bands.", "r²SCAN+rVV10": -3.2, "HSE06": -3.41, "rev-vdW-DF2": -2.8}, {"member": "Bi2Te3 (R-3m)", "note": "HSE06's value rests on elemental Zr, and a hybrid is poorly suited to a metal with partly filled d bands.", "r²SCAN+rVV10": -1.97, "HSE06": -2.1, "rev-vdW-DF2": -1.5}], "agreement": {"margin": 0.1, "all methods": {"on_each_member's_sign": {"agree": 3, "disagree": 0}, "on_each_pair's_order": {"agree": 2, "disagree": 0, "too_close_to_tell": 1}}, "HSE06 against r²SCAN+rVV10": {"on_each_member's_sign": {"agree": 3, "disagree": 0}, "on_each_pair's_order": {"agree": 2, "disagree": 0, "too_close_to_tell": 1}, "mean_difference": -0.157, "mean_absolute_difference_as_percent_of_the_mean_size": 6.6, "mean_absolute_difference_in_changes_between_members_as_percent_of_their_mean_size": 6.4}, "rev-vdW-DF2 against r²SCAN+rVV10": {"on_each_member's_sign": {"agree": 3, "disagree": 0}, "on_each_pair's_order": {"agree": 2, "disagree": 0, "too_close_to_tell": 1}, "mean_difference": 0.423, "mean_absolute_difference_as_percent_of_the_mean_size": 17.8, "mean_absolute_difference_in_changes_between_members_as_percent_of_their_mean_size": 5.6}}}]}